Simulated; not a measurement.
{"formula": "Mg3NiAg2", "space_group": "P4/mmm", "property": "relaxed structure and formation energy", "method": {"name": "r²SCAN", "program": "dft", "known_error": "On magnetic metals in our tests, it missed measured formation enthalpies by 0.08 eV per atom and volumes by 2% on average. Its competing phases and elements may have used any of our builds. Put on one zero, their energies agreed within 0.13 meV per atom in nine of ten, but about one magnetic run in fifty ended in another state."}, "notes": ["A learned potential took the relaxation's first steps, and DFT finished it. No distortion of lower symmetry was looked for, except any that an order of spins or orbitals brings, so the crystal may be unstable against one.", "The hull is built from a list of measured and predicted phases of these elements, in the same method. Most of those were relaxed by a learned potential and then loosely by DFT, which in a few left the potential's cell as it was.", "In our tests the cohesive energies of 22 transition metals missed by 0.4 eV per atom on average, and a compound carries its elements' errors in proportion.", "The states at the Fermi level are averaged over about 0.1 eV.", "A label such as Mg1 counts that element's sites, in the structure's order.", "The formation energy is relative to hcp Mg, ferromagnetic fcc Ni and fcc Ag.", "Our list of phases has no other structure of this formula, so none was compared."], "caution": "Some of these results are doubtful; see the notes after them.", "values": {"formation_energy_eV_per_atom": -0.155, "energy_above_hull_meV_per_atom": 34, "cohesive_energy_eV_per_atom": 2.74, "band_gap_eV": 0.0, "states_at_fermi_level_per_eV_per_atom": 0.38, "unenhanced_sommerfeld_coefficient_mJ_per_K2_per_mol_of_atoms": 0.89, "density_g_per_cm3": 5.79, "volume_Å3_per_atom": 16.61, "magnetic_order": "antiferromagnetic", "kind_of_order_is_decided_in_this_method": false, "net_moment_μB_per_formula_unit": 0.0, "dimensions_of_bonding": 3, "is_polar": false, "nearest_neighbours_Å": {"Mg–Ni": 2.66, "Mg–Ag": 2.84}, "neighbours": {"Mg1": "8 Ag at 2.87 Å and 4 Mg at 3.14 Å", "Mg2": "4 Ni at 2.66 Å, 4 Ag at 2.84 Å and 5 Mg (1 at 2.92 and 4 at 3.14 Å)", "Ni": "8 Mg at 2.66 Å, 4 Ni at 3.14 Å and 2 Ag at 3.23 Å", "Ag": "8 Mg (4 at 2.84 and 4 at 2.87 Å), 4 Ag at 3.14 Å and 1 Ni at 3.23 Å"}, "lowest_mixture_of_other_formulas": [{"formula": "MgAg", "space_group": "Pm-3m", "share_of_atoms": 0.667, "formation_energy_eV_per_atom": -0.211, "structure_is_from": "the Materials Project"}, {"formula": "Mg2Ni", "space_group": "P6_222", "share_of_atoms": 0.167, "formation_energy_eV_per_atom": -0.123, "structure_is_from": "the Materials Project"}, {"formula": "MgNi2", "space_group": "P6_3/mmc", "share_of_atoms": 0.167, "formation_energy_eV_per_atom": -0.167, "structure_is_from": "the Materials Project"}], "energy_above_that_mixture_meV_per_atom": 34}, "structure": {"cell": {"a": 3.139, "c": 10.109}, "sites": [["Mg", "1a", 0, 0, 0], ["Mg", "2g", 0, 0, 0.3557], ["Ni", "1d", 0.5, 0.5, 0.5], ["Ag", "2h", 0.5, 0.5, 0.1804]], "relaxed_in": "r²SCAN", "before_relaxation": {"source": "a calculated one from the Alexandria database", "space_group": "P4/mmm", "cell": {"a": 3.193, "c": 10.071}, "sites": [["Mg", "1a", 0, 0, 0], ["Mg", "2g", 0, 0, 0.3556], ["Ni", "1d", 0.5, 0.5, 0.5], ["Ag", "2h", 0.5, 0.5, 0.1796]]}}, "notes_on_the_results": {"notes": ["The magnetic order is undecided, since the lowest states are too close to rank with confidence. DFT often gives a metal weak moments that the real one lacks, so this one's may not be real."]}, "run_times": {"relaxation_and_ground_state": ["The learned potential PET-OMat, first guess at the structure, which DFT may not use (6 atoms): 9 s on 4 vCPUs (AMD EPYC).", "r²SCAN single point, 15 runs: from 7 s (6 atoms, 324 k-points, light settings) to 40 s (12 atoms, 192 k-points, spin-polarised, light settings) on 4 vCPUs (AMD EPYC), summing to 4.1 min.", "r²SCAN single point (12 atoms, 484 k-points, spin-polarised): 14 s on 16 vCPUs (AMD EPYC).", "r²SCAN relaxation (6 atoms, 392 k-points, 5 steps): 15 s on 4 vCPUs (AMD EPYC).", "r²SCAN relaxation, 6 runs: from 8 s (6 atoms, 968 k-points, 4 steps) to 26 s (12 atoms, 484 k-points, spin-polarised, 5 steps) on 16 vCPUs (AMD EPYC), summing to 91 s.", "r²SCAN single point, 2 runs (12 atoms, spin-polarised, light settings): 28 s (192 k-points) and 3.4 min (200 k-points) on 4 vCPUs (AMD EPYC).", "r²SCAN single point with band energies (12 atoms, 484 k-points, bands at 126 k-points, spin-polarised): 22 s on 16 vCPUs (AMD EPYC).", "Together these used 67 vCPU-minutes."]}}